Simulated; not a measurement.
{"material": "amorphous Hf₀.₈Sn₀.₂O₂ on 4H-SiC", "family": "amorphous insulators on GaN and silicon carbide", "design": {"channel": "4H-SiC", "host": "Hf", "guest": "Sn", "share": 0.2, "nitrogen": 0}, "what": "one periodic stack of amorphous Hf₀.₈Sn₀.₂O₂ and 4H-SiC(0001), with two interfaces", "formula": "Hf24Sn6C120H24O72Si120", "method": "Quenched from the melt with the learned potential PET-MAD, and partly relaxed in r²SCAN with the channel's inner planes held. The barriers use this stack's line-up, HSE06 edges for the channel, and dielectric-dependent PBE0 edges for the vibrating glass. The channel is two mirrored halves, whose backs are capped with hydrogen and face each other across a gap.", "check_against_measurements": {"summary": "Barriers for holes were compared with 18 photoemission values from three groups, mostly of simple oxides on GaN. A change of insulator within one group's values was 0.63 eV off, against 1.03 eV for predicting no change, but among the metal oxides alone it was hardly better than predicting no change. Barriers for electrons failed the same check (1.6 eV off, no better than no change), and oxynitrides, the interface's own dipole and the other properties are unchecked.", "properties": {"barrier for holes": {"bar": "missed, with an error in a change of 0.63 eV, where 0.5 was allowed and predicting no change gives 1.03", "least_change_taken_as_resolved": "0.65 eV"}}, "failed": {"barrier for electrons": "an error in a change of 1.63 eV, against a bar of 0.50 and 1.60 for predicting no change"}}, "known_limit": "Against 12 measured cases on GaN and SiC, ten of this method's conduction edges were within about 0.8 eV, as often high as low. MgO's was about 3 eV too low, and that of an oxide of Al and Ti 1.5 eV too high. So a change in the barrier for electrons between insulators was no better than predicting none.", "caveats": ["By our own rule, a cell is partly crystallised if its cations' strongest Bragg peak is over half a perfect crystal's. Glassy ones have 0.15 to 0.4 of it, and some lie between.", "The hybrid's gaps of these glasses can miss those of real films by about 2 eV either way. Silica's is 9.9 eV against a measured 8.9 (Afanas'ev and Stesmans, 2000), and MgO's barriers on GaN are 2.3 eV for holes and 0.1 for electrons, against a measured 1.2 and 2.8 (Supardan and colleagues, 2019)."], "against_photoemission": "This very pair wasn't compared. In the check's HfO₂ on 4H-SiC, the insulator's conduction edge over the channel's valence edge is 0.23 eV above one group's measured value, and the barrier for holes is 0.57 eV above one group's measured value. This design may miss by another amount.", "quench_ps": 13.8, "partly_crystallised": false, "strongest_bragg_peak_of_the_cations": 0.473, "barriers_ev": {"electrons": null, "holes": null}, "r2scan_gap_at_one_k_point_ev": 0.015, "largest_force_left_ev_angstrom": 0.144, "structure_from_learned_potential": {"lattice_angstrom": [[9.228, 5.328, 0.0], [-9.228, 5.328, 0.0], [0.0, 0.0, 43.615]], "sites_fractional": [["Si", 0.0009, 0.5006, 0.6296], ["Si", 0.1686, 0.8359, 0.629], ["Si", 0.0002, 0.0035, 0.6283], ["Si", 0.1692, 0.337, 0.6285], ["Si", 0.332, 0.6683, 0.6282], ["Si", 0.332, 0.17, 0.6294], ["Si", 0.5008, 0.5036, 0.628], ["Si", 0.667, 0.8364, 0.6285], ["Si", 0.4985, 0.0014, 0.6296], ["Si", 0.6666, 0.3355, 0.6291], ["Si", 0.832, 0.6661, 0.6292], ["Si", 0.831, 0.1684, 0.6288], ["C", 0.1659, 0.6676, 0.614], ["C", 0.3339, 0.0037, 0.6143], ["C", 0.167, 0.1695, 0.6137], ["C", 0.3345, 0.5033, 0.6134], ["C", 0.4988, 0.8352, 0.6142], ["C", 0.5004, 0.3361, 0.6143], ["C", 0.6671, 0.6693, 0.6138], ["C", 0.8324, 0.0025, 0.6139], ["C", 0.6648, 0.1677, 0.6143], ["C", 0.8344, 0.5003, 0.6143], ["C", 0.0, 0.8346, 0.6149], ["C", 0.9998, 0.3337, 0.6144], ["Si", 0.1663, 0.6666, 0.5709], ["Si", 0.3336, 0.0008, 0.5711], ["Si", 0.1668, 0.1672, 0.5708], ["Si", 0.3336, 0.5006, 0.5706], ["Si", 0.4996, 0.8337, 0.571], ["Si", 0.5001, 0.3337, 0.571], ["Si", 0.6667, 0.6671, 0.5708], ["Si", 0.833, 0.0005, 0.5708], ["Si", 0.6661, 0.1667, 0.5711], ["Si", 0.8336, 0.4999, 0.5711], ["Si", 1.0, 0.8334, 0.5713], ["Si", 0.9998, 0.3332, 0.5711], ["C", 0.1667, 0.5, 0.5563], ["C", 0.3333, 0.8333, 0.5563], ["C", 0.1667, 1.0, 0.5563], ["C", 0.3333, 0.3333, 0.5563], ["C", 0.5, 0.6667, 0.5563], ["C", 0.5, 0.1667, 0.5563], ["C", 0.6667, 0.5, 0.5563], ["C", 0.8333, 0.8333, 0.5563], ["C", 0.6667, 1.0, 0.5563], ["C", 0.8333, 0.3333, 0.5563], ["C", 0.0, 0.6667, 0.5563], ["C", 0.0, 0.1667, 0.5563], ["Si", 0.1667, 0.5, 0.5129], ["Si", 0.3333, 0.8333, 0.5129], ["Si", 0.1667, 1.0, 0.5129], ["Si", 0.3333, 0.3333, 0.5129], ["Si", 0.5, 0.6667, 0.5129], ["Si", 0.5, 0.1667, 0.5129], ["Si", 0.6667, 0.5, 0.5129], ["Si", 0.8333, 0.8333, 0.5129], ["Si", 0.6667, 1.0, 0.5129], ["Si", 0.8333, 0.3333, 0.5129], ["Si", 0.0, 0.6667, 0.5129], ["Si", 0.0, 0.1667, 0.5129], ["C", 0.1667, 0.6667, 0.4984], ["C", 0.3333, 0.0, 0.4984], ["C", 0.1667, 0.1667, 0.4984], ["C", 0.3333, 0.5, 0.4984], ["C", 0.5, 0.8333, 0.4984], ["C", 0.5, 0.3333, 0.4984], ["C", 0.6667, 0.6667, 0.4984], ["C", 0.8333, 0.0, 0.4984], ["C", 0.6667, 0.1667, 0.4984], ["C", 0.8333, 0.5, 0.4984], ["C", 0.0, 0.8333, 0.4984], ["C", 0.0, 0.3333, 0.4984], ["Si", 0.1667, 0.6667, 0.4551], ["Si", 0.3333, 0.0, 0.4551], ["Si", 0.1667, 0.1667, 0.4551], ["Si", 0.3333, 0.5, 0.4551], ["Si", 0.5, 0.8333, 0.4551], ["Si", 0.5, 0.3333, 0.4551], ["Si", 0.6667, 0.6667, 0.4551], ["Si", 0.8333, 0.0, 0.4551], ["Si", 0.6667, 0.1667, 0.4551], ["Si", 0.8333, 0.5, 0.4551], ["Si", 0.0, 0.8333, 0.4551], ["Si", 0.0, 0.3333, 0.4551], ["C", 1.0, 0.5, 0.4408], ["C", 0.1667, 0.8333, 0.4408], ["C", 0.0, 0.0, 0.4408], ["C", 0.1667, 0.3333, 0.4408], ["C", 0.3333, 0.6667, 0.4408], ["C", 0.3333, 0.1667, 0.4408], ["C", 0.5, 0.5, 0.4408], ["C", 0.6667, 0.8333, 0.4408], ["C", 0.5, 1.0, 0.4408], ["C", 0.6667, 0.3333, 0.4408], ["C", 0.8333, 0.6667, 0.4408], ["C", 0.8333, 0.1667, 0.4408], ["Si", 1.0, 0.5, 0.3974], ["Si", 0.1667, 0.8333, 0.3974], ["Si", 0.0, 0.0, 0.3974], ["Si", 0.1667, 0.3333, 0.3974], ["Si", 0.3333, 0.6667, 0.3974], ["Si", 0.3333, 0.1667, 0.3974], ["Si", 0.5, 0.5, 0.3974], ["Si", 0.6667, 0.8333, 0.3974], ["Si", 0.5, 1.0, 0.3974], ["Si", 0.6667, 0.3333, 0.3974], ["Si", 0.8333, 0.6667, 0.3974], ["Si", 0.8333, 0.1667, 0.3974], ["C", 0.1667, 0.6667, 0.3829], ["C", 0.3333, 0.0, 0.3829], ["C", 0.1667, 0.1667, 0.3829], ["C", 0.3333, 0.5, 0.3829], ["C", 0.5, 0.8333, 0.3829], ["C", 0.5, 0.3333, 0.3829], ["C", 0.6667, 0.6667, 0.3829], ["C", 0.8333, 0.0, 0.3829], ["C", 0.6667, 0.1667, 0.3829], ["C", 0.8333, 0.5, 0.3829], ["C", 0.0, 0.8333, 0.3829], ["C", 0.0, 0.3333, 0.3829], ["H", 0.1667, 0.6667, 0.3584], ["H", 0.3333, 0.0, 0.3584], ["H", 0.1667, 0.1667, 0.3584], ["H", 0.3333, 0.5, 0.3584], ["H", 0.5, 0.8333, 0.3584], ["H", 0.5, 0.3333, 0.3584], ["H", 0.6667, 0.6667, 0.3584], ["H", 0.8333, 0.0, 0.3584], ["H", 0.6667, 0.1667, 0.3584], ["H", 0.8333, 0.5, 0.3584], ["H", 0.0, 0.8333, 0.3584], ["H", 0.0, 0.3333, 0.3584], ["Si", 0.0037, 0.5076, 0.9979], ["Si", 0.1662, 0.8383, 0.0017], ["Si", 0.0013, 0.0022, 0.0003], ["Si", 0.164, 0.3323, 0.9978], ["Si", 0.3344, 0.6718, 0.9988], ["Si", 0.3363, 0.1692, 0.0005], ["Si", 0.5036, 0.4986, 0.9973], ["Si", 0.6672, 0.8321, 0.0001], ["Si", 0.5019, 0.0005, 0.9996], ["Si", 0.6687, 0.3338, 0.0002], ["Si", 0.8338, 0.668, 0.0003], ["Si", 0.8289, 0.164, 0.9994], ["C", 0.1685, 0.6705, 0.0147], ["C", 0.336, 0.0027, 0.0147], ["C", 0.1686, 0.1691, 0.0145], ["C", 0.3344, 0.5011, 0.0115], ["C", 0.5015, 0.8338, 0.0145], ["C", 0.5016, 0.3349, 0.0145], ["C", 0.6651, 0.6655, 0.0144], ["C", 0.8332, 0.9999, 0.0144], ["C", 0.6665, 0.1667, 0.0148], ["C", 0.8356, 0.5015, 0.014], ["C", 0.9992, 0.8354, 0.0154], ["C", 0.9982, 0.3353, 0.0128], ["Si", 0.1669, 0.6669, 0.0576], ["Si", 0.3341, 0.0007, 0.0578], ["Si", 0.1671, 0.1674, 0.0575], ["Si", 0.3337, 0.5001, 0.0563], ["Si", 0.5001, 0.8332, 0.0575], ["Si", 0.5002, 0.334, 0.0575], ["Si", 0.6658, 0.6661, 0.0574], ["Si", 0.8332, 0.9999, 0.0576], ["Si", 0.6667, 0.1666, 0.0576], ["Si", 0.8341, 0.5001, 0.0573], ["Si", 0.9996, 0.8337, 0.058], ["Si", 0.9996, 0.3339, 0.0567], ["C", 0.1667, 0.5, 0.072], ["C", 0.3333, 0.8333, 0.072], ["C", 0.1667, 1.0, 0.072], ["C", 0.3333, 0.3333, 0.072], ["C", 0.5, 0.6667, 0.072], ["C", 0.5, 0.1667, 0.072], ["C", 0.6667, 0.5, 0.072], ["C", 0.8333, 0.8333, 0.072], ["C", 0.6667, 1.0, 0.072], ["C", 0.8333, 0.3333, 0.072], ["C", 0.0, 0.6667, 0.072], ["C", 0.0, 0.1667, 0.072], ["Si", 0.1667, 0.5, 0.1155], ["Si", 0.3333, 0.8333, 0.1155], ["Si", 0.1667, 1.0, 0.1155], ["Si", 0.3333, 0.3333, 0.1155], ["Si", 0.5, 0.6667, 0.1155], ["Si", 0.5, 0.1667, 0.1155], ["Si", 0.6667, 0.5, 0.1155], ["Si", 0.8333, 0.8333, 0.1155], ["Si", 0.6667, 1.0, 0.1155], ["Si", 0.8333, 0.3333, 0.1155], ["Si", 0.0, 0.6667, 0.1155], ["Si", 0.0, 0.1667, 0.1155], ["C", 0.1667, 0.6667, 0.1299], ["C", 0.3333, 0.0, 0.1299], ["C", 0.1667, 0.1667, 0.1299], ["C", 0.3333, 0.5, 0.1299], ["C", 0.5, 0.8333, 0.1299], ["C", 0.5, 0.3333, 0.1299], ["C", 0.6667, 0.6667, 0.1299], ["C", 0.8333, 0.0, 0.1299], ["C", 0.6667, 0.1667, 0.1299], ["C", 0.8333, 0.5, 0.1299], ["C", 0.0, 0.8333, 0.1299], ["C", 0.0, 0.3333, 0.1299], ["Si", 0.1667, 0.6667, 0.1732], ["Si", 0.3333, 0.0, 0.1732], ["Si", 0.1667, 0.1667, 0.1732], ["Si", 0.3333, 0.5, 0.1732], ["Si", 0.5, 0.8333, 0.1732], ["Si", 0.5, 0.3333, 0.1732], ["Si", 0.6667, 0.6667, 0.1732], ["Si", 0.8333, 0.0, 0.1732], ["Si", 0.6667, 0.1667, 0.1732], ["Si", 0.8333, 0.5, 0.1732], ["Si", 0.0, 0.8333, 0.1732], ["Si", 0.0, 0.3333, 0.1732], ["C", 1.0, 0.5, 0.1875], ["C", 0.1667, 0.8333, 0.1875], ["C", 0.0, 0.0, 0.1875], ["C", 0.1667, 0.3333, 0.1875], ["C", 0.3333, 0.6667, 0.1875], ["C", 0.3333, 0.1667, 0.1875], ["C", 0.5, 0.5, 0.1875], ["C", 0.6667, 0.8333, 0.1875], ["C", 0.5, 1.0, 0.1875], ["C", 0.6667, 0.3333, 0.1875], ["C", 0.8333, 0.6667, 0.1875], ["C", 0.8333, 0.1667, 0.1875], ["Si", 1.0, 0.5, 0.2309], ["Si", 0.1667, 0.8333, 0.2309], ["Si", 0.0, 0.0, 0.2309], ["Si", 0.1667, 0.3333, 0.2309], ["Si", 0.3333, 0.6667, 0.2309], ["Si", 0.3333, 0.1667, 0.2309], ["Si", 0.5, 0.5, 0.2309], ["Si", 0.6667, 0.8333, 0.2309], ["Si", 0.5, 1.0, 0.2309], ["Si", 0.6667, 0.3333, 0.2309], ["Si", 0.8333, 0.6667, 0.2309], ["Si", 0.8333, 0.1667, 0.2309], ["C", 0.1667, 0.6667, 0.2454], ["C", 0.3333, 0.0, 0.2454], ["C", 0.1667, 0.1667, 0.2454], ["C", 0.3333, 0.5, 0.2454], ["C", 0.5, 0.8333, 0.2454], ["C", 0.5, 0.3333, 0.2454], ["C", 0.6667, 0.6667, 0.2454], ["C", 0.8333, 0.0, 0.2454], ["C", 0.6667, 0.1667, 0.2454], ["C", 0.8333, 0.5, 0.2454], ["C", 0.0, 0.8333, 0.2454], ["C", 0.0, 0.3333, 0.2454], ["H", 0.1667, 0.6667, 0.2699], ["H", 0.3333, 0.0, 0.2699], ["H", 0.1667, 0.1667, 0.2699], ["H", 0.3333, 0.5, 0.2699], ["H", 0.5, 0.8333, 0.2699], ["H", 0.5, 0.3333, 0.2699], ["H", 0.6667, 0.6667, 0.2699], ["H", 0.8333, 0.0, 0.2699], ["H", 0.6667, 0.1667, 0.2699], ["H", 0.8333, 0.5, 0.2699], ["H", 0.0, 0.8333, 0.2699], ["H", 0.0, 0.3333, 0.2699], ["O", 0.6496, 0.9753, 0.7896], ["Sn", 0.3217, 0.0666, 0.7537], ["Sn", 0.7517, 0.5554, 0.861], ["O", 0.7612, 0.3432, 0.7893], ["Hf", 0.7134, 0.5254, 0.702], ["Hf", 0.4201, 0.6946, 0.8739], ["O", 0.0111, 0.0125, 0.9631], ["Hf", 0.6847, 0.8681, 0.7483], ["O", 0.1638, 0.852, 0.9644], ["O", 0.1674, 0.9091, 0.7271], ["O", 0.2521, 0.2094, 0.7411], ["Hf", 0.1356, 0.4801, 0.6996], ["O", 0.8131, 0.141, 0.9621], ["O", 0.8637, 0.7928, 0.9067], ["O", 0.2071, 0.8831, 0.9095], ["O", 0.8197, 0.1664, 0.6666], ["O", 0.0625, 0.2605, 0.7153], ["O", 0.9881, 0.3397, 0.9044], ["O", 0.2836, 0.4778, 0.7818], ["O", 0.6665, 0.3332, 0.6666], ["Hf", 0.3242, 0.6792, 0.7635], ["O", 0.5214, 0.4923, 0.9598], ["O", 0.5225, 0.8488, 0.8427], ["O", 0.6238, 0.144, 0.8336], ["O", 0.7744, 0.3656, 0.7209], ["O", 0.2058, 0.6751, 0.7202], ["O", 0.332, 0.668, 0.6664], ["O", 0.2508, 0.4918, 0.8569], ["O", 0.8183, 0.6486, 0.6657], ["Hf", 0.9784, 0.1933, 0.9314], ["O", 0.9595, 0.3398, 0.8348], ["O", 0.4378, 0.1474, 0.7928], ["Hf", 0.9017, 0.9452, 0.8754], ["O", 0.8987, 0.9402, 0.7308], ["O", 0.8292, 0.6728, 0.9638], ["O", 0.22, 0.6366, 0.8957], ["O", 0.73, 0.0549, 0.7205], ["O", 0.6561, 0.6853, 0.7192], ["Hf", 0.2272, 0.089, 0.8235], ["O", 0.6645, 0.8386, 0.6658], ["Sn", 0.398, 0.0252, 0.8868], ["O", 0.3369, 0.9876, 0.8436], ["O", 0.3696, 0.9018, 0.7646], ["O", 0.4814, 0.807, 0.7233], ["O", 0.4579, 0.0875, 0.7185], ["O", 0.498, 0.0025, 0.6673], ["O", 0.1435, 0.3156, 0.961], ["O", 0.6392, 0.4904, 0.9036], ["O", 0.5097, 0.9951, 0.9628], ["O", 0.871, 0.6301, 0.7326], ["Hf", 0.0472, 0.4675, 0.8698], ["O", 0.1867, 0.8395, 0.6656], ["O", 0.9338, 0.5675, 0.8726], ["Hf", 0.1814, 0.6998, 0.9358], ["O", 0.146, 0.9793, 0.7845], ["O", 0.1738, 0.2361, 0.8072], ["Hf", 0.6937, 0.671, 0.9319], ["O", 0.9883, 0.6657, 0.7828], ["Hf", 0.8141, 0.1646, 0.8139], ["Hf", 0.3111, 0.8727, 0.7015], ["O", 0.5829, 0.1688, 0.9083], ["Hf", 0.6165, 0.9468, 0.9303], ["O", 0.4997, 0.5084, 0.666], ["Hf", 0.9093, 0.0733, 0.6981], ["Hf", 0.3295, 0.3146, 0.6996], ["O", 0.3301, 0.6912, 0.9615], ["Hf", 0.6645, 0.8005, 0.8173], ["O", 0.0753, 0.457, 0.7496], ["O", 0.7975, 0.0291, 0.9062], ["Hf", 0.1703, 0.0241, 0.9331], ["O", 0.6639, 0.825, 0.9619], ["O", 0.3022, 0.7258, 0.8061], ["O", 0.014, 0.4965, 0.6666], ["O", 0.8023, 0.817, 0.7817], ["O", 0.5184, 0.3789, 0.7162], ["O", 0.5632, 0.7287, 0.9074], ["O", 0.8177, 0.003, 0.838], ["Sn", 0.5034, 0.6784, 0.692], ["O", 0.9239, 0.1801, 0.7761], ["Sn", 0.6037, 0.3112, 0.8202], ["Hf", 0.6549, 0.1755, 0.6986], ["O", 0.5264, 0.7165, 0.7768], ["Hf", 0.4495, 0.9405, 0.8089], ["Sn", 0.3337, 0.4337, 0.823], ["Hf", 0.1225, 0.2885, 0.7631], ["O", 0.6631, 0.3272, 0.9633], ["O", 0.9972, 0.0164, 0.665], ["O", 0.7876, 0.7515, 0.8485], ["O", 0.3275, 0.1824, 0.6663], ["O", 0.0643, 0.0956, 0.9067], ["O", 0.4543, 0.8811, 0.8997], ["Hf", 0.9026, 0.4836, 0.7594], ["O", 0.0246, 0.5387, 0.9609], ["O", 0.0803, 0.9944, 0.8534], ["O", 0.5157, 0.6055, 0.839], ["O", 0.3406, 0.1695, 0.9624], ["Hf", 0.9754, 0.819, 0.7586], ["O", 0.4109, 0.2985, 0.8361], ["Hf", 0.5301, 0.3033, 0.9297], ["O", 0.1856, 0.3546, 0.6655], ["O", 0.3301, 0.5028, 0.7148], ["O", 0.3418, 0.1691, 0.905]]}, "structure_after_r2scan": {"lattice_angstrom": [[9.228, 5.328, 0.0], [-9.228, 5.328, 0.0], [0.0, 0.0, 43.615]], "sites_fractional": [["Si", 0.0018, 0.4999, 0.6297], ["Si", 0.1689, 0.8345, 0.6291], ["Si", 0.0011, 0.0021, 0.6282], ["Si", 0.17, 0.3364, 0.6284], ["Si", 0.3327, 0.6676, 0.6282], ["Si", 0.3328, 0.169, 0.6295], ["Si", 0.5009, 0.5018, 0.628], ["Si", 0.6677, 0.8353, 0.6286], ["Si", 0.499, 0.0003, 0.6295], ["Si", 0.6671, 0.3341, 0.6293], ["Si", 0.8324, 0.6651, 0.6294], ["Si", 0.832, 0.1674, 0.6289], ["C", 0.1658, 0.666, 0.614], ["C", 0.3334, 0.0019, 0.6144], ["C", 0.1668, 0.1679, 0.6136], ["C", 0.3344, 0.502, 0.6134], ["C", 0.499, 0.8338, 0.6141], ["C", 0.5003, 0.3342, 0.6143], ["C", 0.6668, 0.6676, 0.6138], ["C", 0.8325, 0.0008, 0.6139], ["C", 0.6651, 0.1662, 0.6144], ["C", 0.8342, 0.4987, 0.6144], ["C", 0.9997, 0.8326, 0.6149], ["C", 0.9997, 0.3322, 0.6143], ["Si", 0.1667, 0.6667, 0.571], ["Si", 0.3339, 0.001, 0.5712], ["Si", 0.1673, 0.1674, 0.5708], ["Si", 0.334, 0.5008, 0.5706], ["Si", 0.5001, 0.8338, 0.571], ["Si", 0.5005, 0.3338, 0.5711], ["Si", 0.6671, 0.6672, 0.5709], ["Si", 0.8334, 0.0005, 0.5709], ["Si", 0.6666, 0.1669, 0.5711], ["Si", 0.8341, 0.5001, 0.5712], ["Si", 0.0003, 0.8333, 0.5714], ["Si", 0.0002, 0.3334, 0.5711], ["C", 0.1667, 0.5, 0.5563], ["C", 0.3333, 0.8333, 0.5563], ["C", 0.1667, 1.0, 0.5563], ["C", 0.3333, 0.3333, 0.5563], ["C", 0.5, 0.6667, 0.5563], ["C", 0.5, 0.1667, 0.5563], ["C", 0.6667, 0.5, 0.5563], ["C", 0.8333, 0.8333, 0.5563], ["C", 0.6667, 1.0, 0.5563], ["C", 0.8333, 0.3333, 0.5563], ["C", 0.0, 0.6667, 0.5563], ["C", 0.0, 0.1667, 0.5563], ["Si", 0.1667, 0.5, 0.5129], ["Si", 0.3333, 0.8333, 0.5129], ["Si", 0.1667, 1.0, 0.5129], ["Si", 0.3333, 0.3333, 0.5129], ["Si", 0.5, 0.6667, 0.5129], ["Si", 0.5, 0.1667, 0.5129], ["Si", 0.6667, 0.5, 0.5129], ["Si", 0.8333, 0.8333, 0.5129], ["Si", 0.6667, 1.0, 0.5129], ["Si", 0.8333, 0.3333, 0.5129], ["Si", 0.0, 0.6667, 0.5129], ["Si", 0.0, 0.1667, 0.5129], ["C", 0.1667, 0.6667, 0.4984], ["C", 0.3333, 0.0, 0.4984], ["C", 0.1667, 0.1667, 0.4984], ["C", 0.3333, 0.5, 0.4984], ["C", 0.5, 0.8333, 0.4984], ["C", 0.5, 0.3333, 0.4984], ["C", 0.6667, 0.6667, 0.4984], ["C", 0.8333, 0.0, 0.4984], ["C", 0.6667, 0.1667, 0.4984], ["C", 0.8333, 0.5, 0.4984], ["C", 0.0, 0.8333, 0.4984], ["C", 0.0, 0.3333, 0.4984], ["Si", 0.1667, 0.6667, 0.4551], ["Si", 0.3333, 0.0, 0.4551], ["Si", 0.1667, 0.1667, 0.4551], ["Si", 0.3333, 0.5, 0.4551], ["Si", 0.5, 0.8333, 0.4551], ["Si", 0.5, 0.3333, 0.4551], ["Si", 0.6667, 0.6667, 0.4551], ["Si", 0.8333, 0.0, 0.4551], ["Si", 0.6667, 0.1667, 0.4551], ["Si", 0.8333, 0.5, 0.4551], ["Si", 0.0, 0.8333, 0.4551], ["Si", 0.0, 0.3333, 0.4551], ["C", 1.0, 0.5, 0.4408], ["C", 0.1667, 0.8333, 0.4408], ["C", 0.0, 0.0, 0.4408], ["C", 0.1667, 0.3333, 0.4408], ["C", 0.3333, 0.6667, 0.4408], ["C", 0.3333, 0.1667, 0.4408], ["C", 0.5, 0.5, 0.4408], ["C", 0.6667, 0.8333, 0.4408], ["C", 0.5, 1.0, 0.4408], ["C", 0.6667, 0.3333, 0.4408], ["C", 0.8333, 0.6667, 0.4408], ["C", 0.8333, 0.1667, 0.4408], ["Si", 1.0, 0.5, 0.3974], ["Si", 0.1667, 0.8333, 0.3974], ["Si", 0.0, 0.0, 0.3974], ["Si", 0.1667, 0.3333, 0.3974], ["Si", 0.3333, 0.6667, 0.3974], ["Si", 0.3333, 0.1667, 0.3974], ["Si", 0.5, 0.5, 0.3974], ["Si", 0.6667, 0.8333, 0.3974], ["Si", 0.5, 1.0, 0.3974], ["Si", 0.6667, 0.3333, 0.3974], ["Si", 0.8333, 0.6667, 0.3974], ["Si", 0.8333, 0.1667, 0.3974], ["C", 0.1667, 0.6667, 0.3829], ["C", 0.3333, 0.0, 0.3829], ["C", 0.1667, 0.1667, 0.3829], ["C", 0.3333, 0.5, 0.3829], ["C", 0.5, 0.8333, 0.3829], ["C", 0.5, 0.3333, 0.3829], ["C", 0.6667, 0.6667, 0.3829], ["C", 0.8333, 0.0, 0.3829], ["C", 0.6667, 0.1667, 0.3829], ["C", 0.8333, 0.5, 0.3829], ["C", 0.0, 0.8333, 0.3829], ["C", 0.0, 0.3333, 0.3829], ["H", 0.1667, 0.6667, 0.3584], ["H", 0.3333, 0.0, 0.3584], ["H", 0.1667, 0.1667, 0.3584], ["H", 0.3333, 0.5, 0.3584], ["H", 0.5, 0.8333, 0.3584], ["H", 0.5, 0.3333, 0.3584], ["H", 0.6667, 0.6667, 0.3584], ["H", 0.8333, 0.0, 0.3584], ["H", 0.6667, 0.1667, 0.3584], ["H", 0.8333, 0.5, 0.3584], ["H", 0.0, 0.8333, 0.3584], ["H", 0.0, 0.3333, 0.3584], ["Si", 0.0021, 0.5045, 0.998], ["Si", 0.1655, 0.8348, 0.0017], ["Si", 0.002, 0.0, 0.0003], ["Si", 0.1637, 0.3303, 0.998], ["Si", 0.3333, 0.6691, 0.999], ["Si", 0.3353, 0.1674, 0.0009], ["Si", 0.5029, 0.496, 0.9978], ["Si", 0.6646, 0.8307, 0.9989], ["Si", 0.4992, 0.9985, 0.0009], ["Si", 0.669, 0.3315, 0.0008], ["Si", 0.8338, 0.6677, 0.9997], ["Si", 0.829, 0.163, 0.9994], ["C", 0.1669, 0.6673, 0.0147], ["C", 0.3332, 0.0001, 0.0151], ["C", 0.1678, 0.1673, 0.0146], ["C", 0.3334, 0.4986, 0.0117], ["C", 0.4999, 0.8314, 0.0146], ["C", 0.5011, 0.3323, 0.0147], ["C", 0.6642, 0.6646, 0.0139], ["C", 0.8324, 0.9976, 0.0137], ["C", 0.6662, 0.1643, 0.0152], ["C", 0.8345, 0.5003, 0.014], ["C", 0.9987, 0.833, 0.0152], ["C", 0.9973, 0.333, 0.0127], ["Si", 0.1668, 0.6668, 0.0575], ["Si", 0.3337, 0.0004, 0.0579], ["Si", 0.1672, 0.1673, 0.0575], ["Si", 0.3338, 0.4999, 0.0563], ["Si", 0.5003, 0.8329, 0.0575], ["Si", 0.5004, 0.3337, 0.0576], ["Si", 0.666, 0.6665, 0.0571], ["Si", 0.8332, 0.9995, 0.0572], ["Si", 0.6672, 0.1665, 0.0578], ["Si", 0.8343, 0.5005, 0.0572], ["Si", 0.9997, 0.8335, 0.0579], ["Si", 0.9996, 0.3337, 0.0567], ["C", 0.1667, 0.5, 0.072], ["C", 0.3333, 0.8333, 0.072], ["C", 0.1667, 1.0, 0.072], ["C", 0.3333, 0.3333, 0.072], ["C", 0.5, 0.6667, 0.072], ["C", 0.5, 0.1667, 0.072], ["C", 0.6667, 0.5, 0.072], ["C", 0.8333, 0.8333, 0.072], ["C", 0.6667, 1.0, 0.072], ["C", 0.8333, 0.3333, 0.072], ["C", 0.0, 0.6667, 0.072], ["C", 0.0, 0.1667, 0.072], ["Si", 0.1667, 0.5, 0.1155], ["Si", 0.3333, 0.8333, 0.1155], ["Si", 0.1667, 1.0, 0.1155], ["Si", 0.3333, 0.3333, 0.1155], ["Si", 0.5, 0.6667, 0.1155], ["Si", 0.5, 0.1667, 0.1155], ["Si", 0.6667, 0.5, 0.1155], ["Si", 0.8333, 0.8333, 0.1155], ["Si", 0.6667, 1.0, 0.1155], ["Si", 0.8333, 0.3333, 0.1155], ["Si", 0.0, 0.6667, 0.1155], ["Si", 0.0, 0.1667, 0.1155], ["C", 0.1667, 0.6667, 0.1299], ["C", 0.3333, 0.0, 0.1299], ["C", 0.1667, 0.1667, 0.1299], ["C", 0.3333, 0.5, 0.1299], ["C", 0.5, 0.8333, 0.1299], ["C", 0.5, 0.3333, 0.1299], ["C", 0.6667, 0.6667, 0.1299], ["C", 0.8333, 0.0, 0.1299], ["C", 0.6667, 0.1667, 0.1299], ["C", 0.8333, 0.5, 0.1299], ["C", 0.0, 0.8333, 0.1299], ["C", 0.0, 0.3333, 0.1299], ["Si", 0.1667, 0.6667, 0.1732], ["Si", 0.3333, 0.0, 0.1732], ["Si", 0.1667, 0.1667, 0.1732], ["Si", 0.3333, 0.5, 0.1732], ["Si", 0.5, 0.8333, 0.1732], ["Si", 0.5, 0.3333, 0.1732], ["Si", 0.6667, 0.6667, 0.1732], ["Si", 0.8333, 0.0, 0.1732], ["Si", 0.6667, 0.1667, 0.1732], ["Si", 0.8333, 0.5, 0.1732], ["Si", 0.0, 0.8333, 0.1732], ["Si", 0.0, 0.3333, 0.1732], ["C", 1.0, 0.5, 0.1875], ["C", 0.1667, 0.8333, 0.1875], ["C", 0.0, 0.0, 0.1875], ["C", 0.1667, 0.3333, 0.1875], ["C", 0.3333, 0.6667, 0.1875], ["C", 0.3333, 0.1667, 0.1875], ["C", 0.5, 0.5, 0.1875], ["C", 0.6667, 0.8333, 0.1875], ["C", 0.5, 1.0, 0.1875], ["C", 0.6667, 0.3333, 0.1875], ["C", 0.8333, 0.6667, 0.1875], ["C", 0.8333, 0.1667, 0.1875], ["Si", 1.0, 0.5, 0.2309], ["Si", 0.1667, 0.8333, 0.2309], ["Si", 0.0, 0.0, 0.2309], ["Si", 0.1667, 0.3333, 0.2309], ["Si", 0.3333, 0.6667, 0.2309], ["Si", 0.3333, 0.1667, 0.2309], ["Si", 0.5, 0.5, 0.2309], ["Si", 0.6667, 0.8333, 0.2309], ["Si", 0.5, 1.0, 0.2309], ["Si", 0.6667, 0.3333, 0.2309], ["Si", 0.8333, 0.6667, 0.2309], ["Si", 0.8333, 0.1667, 0.2309], ["C", 0.1667, 0.6667, 0.2454], ["C", 0.3333, 0.0, 0.2454], ["C", 0.1667, 0.1667, 0.2454], ["C", 0.3333, 0.5, 0.2454], ["C", 0.5, 0.8333, 0.2454], ["C", 0.5, 0.3333, 0.2454], ["C", 0.6667, 0.6667, 0.2454], ["C", 0.8333, 0.0, 0.2454], ["C", 0.6667, 0.1667, 0.2454], ["C", 0.8333, 0.5, 0.2454], ["C", 0.0, 0.8333, 0.2454], ["C", 0.0, 0.3333, 0.2454], ["H", 0.1667, 0.6667, 0.2699], ["H", 0.3333, 0.0, 0.2699], ["H", 0.1667, 0.1667, 0.2699], ["H", 0.3333, 0.5, 0.2699], ["H", 0.5, 0.8333, 0.2699], ["H", 0.5, 0.3333, 0.2699], ["H", 0.6667, 0.6667, 0.2699], ["H", 0.8333, 0.0, 0.2699], ["H", 0.6667, 0.1667, 0.2699], ["H", 0.8333, 0.5, 0.2699], ["H", 0.0, 0.8333, 0.2699], ["H", 0.0, 0.3333, 0.2699], ["O", 0.6474, 0.9663, 0.7893], ["Sn", 0.3199, 0.0574, 0.754], ["Sn", 0.7707, 0.5706, 0.8678], ["O", 0.7591, 0.3275, 0.7895], ["Hf", 0.7118, 0.5179, 0.7017], ["Hf", 0.4151, 0.6757, 0.873], ["O", 0.0161, 0.0088, 0.9629], ["Hf", 0.6869, 0.8638, 0.7479], ["O", 0.1638, 0.8435, 0.9641], ["O", 0.1667, 0.899, 0.7272], ["O", 0.2524, 0.2007, 0.7414], ["Hf", 0.1315, 0.4705, 0.6996], ["O", 0.8139, 0.1413, 0.9616], ["O", 0.8432, 0.7516, 0.9014], ["O", 0.2119, 0.8706, 0.9091], ["O", 0.821, 0.1631, 0.6667], ["O", 0.0657, 0.2503, 0.7149], ["O", 0.9905, 0.3141, 0.9039], ["O", 0.2776, 0.4681, 0.7817], ["O", 0.6661, 0.3296, 0.6667], ["Hf", 0.3254, 0.6674, 0.7618], ["O", 0.5211, 0.485, 0.9602], ["O", 0.5153, 0.8341, 0.8415], ["O", 0.6214, 0.1325, 0.8349], ["O", 0.7698, 0.3558, 0.7211], ["O", 0.204, 0.6659, 0.72], ["O", 0.3331, 0.6668, 0.6664], ["O", 0.2479, 0.4747, 0.8561], ["O", 0.8167, 0.646, 0.6658], ["Hf", 0.9842, 0.174, 0.9323], ["O", 0.959, 0.3277, 0.8348], ["O", 0.4369, 0.1337, 0.7932], ["Hf", 0.898, 0.9321, 0.8743], ["O", 0.8984, 0.9321, 0.73], ["O", 0.83, 0.676, 0.9632], ["O", 0.2209, 0.6202, 0.8964], ["O", 0.7298, 0.0485, 0.7203], ["O", 0.6555, 0.6785, 0.7187], ["Hf", 0.2276, 0.0762, 0.8234], ["O", 0.6647, 0.8363, 0.6659], ["Sn", 0.4029, 0.0078, 0.8865], ["O", 0.3349, 0.9731, 0.844], ["O", 0.3666, 0.8889, 0.7645], ["O", 0.4805, 0.801, 0.7228], ["O", 0.457, 0.0781, 0.7191], ["O", 0.4981, 0.9995, 0.6671], ["O", 0.1436, 0.3105, 0.9612], ["O", 0.6426, 0.4724, 0.9067], ["O", 0.501, 0.9941, 0.9641], ["O", 0.8694, 0.6202, 0.7323], ["Hf", 0.0485, 0.4496, 0.8707], ["O", 0.1848, 0.8346, 0.6657], ["O", 0.9421, 0.5555, 0.8764], ["Hf", 0.1783, 0.6861, 0.9357], ["O", 0.1441, 0.9654, 0.7846], ["O", 0.1761, 0.2238, 0.806], ["Hf", 0.6804, 0.6622, 0.9327], ["O", 0.9806, 0.653, 0.7831], ["Hf", 0.8118, 0.155, 0.8139], ["Hf", 0.3094, 0.8638, 0.7013], ["O", 0.5892, 0.1485, 0.911], ["Hf", 0.6273, 0.9841, 0.9312], ["O", 0.4979, 0.5038, 0.666], ["Hf", 0.9084, 0.0651, 0.6977], ["Hf", 0.3269, 0.3082, 0.6998], ["O", 0.3265, 0.6832, 0.9618], ["Hf", 0.6608, 0.7881, 0.8164], ["O", 0.0671, 0.4423, 0.7488], ["O", 0.7998, 0.0062, 0.9081], ["Hf", 0.1787, 0.013, 0.9336], ["O", 0.6554, 0.8243, 0.9605], ["O", 0.2973, 0.7189, 0.8046], ["O", 0.0123, 0.4925, 0.6668], ["O", 0.8005, 0.8094, 0.7808], ["O", 0.5162, 0.373, 0.7162], ["O", 0.5445, 0.6722, 0.9028], ["O", 0.8122, 0.9926, 0.8388], ["Sn", 0.5038, 0.6735, 0.6916], ["O", 0.922, 0.1641, 0.7764], ["Sn", 0.6096, 0.3082, 0.8225], ["Hf", 0.6536, 0.168, 0.6986], ["O", 0.525, 0.7071, 0.7757], ["Hf", 0.4516, 0.9346, 0.8087], ["Sn", 0.3323, 0.4191, 0.8221], ["Hf", 0.1186, 0.2766, 0.763], ["O", 0.6673, 0.3209, 0.964], ["O", 0.9988, 0.0118, 0.6649], ["O", 0.7902, 0.7453, 0.8454], ["O", 0.3283, 0.1794, 0.6664], ["O", 0.0665, 0.0735, 0.9069], ["O", 0.4674, 0.8697, 0.9003], ["Hf", 0.8978, 0.472, 0.7595], ["O", 0.0198, 0.5295, 0.9609], ["O", 0.0776, 0.9854, 0.8528], ["O", 0.512, 0.5931, 0.8365], ["O", 0.3411, 0.1671, 0.9627], ["Hf", 0.9724, 0.8074, 0.7584], ["O", 0.4072, 0.2842, 0.8366], ["Hf", 0.531, 0.2926, 0.9315], ["O", 0.1847, 0.3515, 0.6655], ["O", 0.3291, 0.4988, 0.7148], ["O", 0.3521, 0.1532, 0.905]]}, "definitions": "The barrier for holes is the channel's valence edge less the insulator's, and that for electrons is the insulator's conduction edge less the channel's. By our own rule, the glass's valence edge passes over one filled level for every 20 anions, which in oxides usually puts it 0.2 to 0.7 eV under the highest, and with nitrogen can put it further. Its conduction edge passes over up to as many empty levels that are spread over fewer than ten atoms.", "notes_on_the_results": {"why_null": "Most of this design's stacks have no gap, so charge can cross their interfaces and pin the line-up. The mean barriers are left null, as are those of each stack with no gap."}, "run_times": ["r²SCAN and HSE06 on the channel's crystal (8 atoms): 8 s on 16 vCPUs (Intel Xeon).", "melt, quench and vibrations of the glass with PET-MAD, 6 runs (105 atoms): 1,996 to 2,386 s each on 4 vCPUs (AMD EPYC).", "r²SCAN relaxation of the glass in the DFT code, 6 runs (105 atoms): 234 to 1,373 s each on 16 vCPUs (Intel Xeon).", "levels of the glass in the DFT code, once with HSE06 and twice with dielectric-dependent PBE0, 6 runs (105 atoms): 673 to 1,485 s each on 16 vCPUs (Intel Xeon).", "melt and quench of the insulator on the channel with PET-MAD, 10 runs (270 atoms): 1,132 to 1,553 s each on 16 vCPUs (AMD EPYC, Intel Xeon).", "r²SCAN relaxation of the stack in the DFT code, 10 runs (366 atoms): 255 to 755 s each on 16 vCPUs (Intel Xeon)."]}